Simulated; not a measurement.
{"formula": "CuZn(SO4)2", "space_group": "P2_1/c", "property": "a calculation that gave no result", "of": {"calculation": "magnetocrystalline anisotropy", "settings": {"functional": "r2SCAN", "self-consistent": false}}, "method": {"name": "magnetocrystalline anisotropy, for the crystal as relaxed in r²SCAN+U (U = 3 eV on Cu)", "program": "dft"}, "notes": ["The remaining notes are on the crystal's structure and ground state.", "In our tests on ten oxides and oxychlorides of divalent Cu, the gap in r²SCAN with a U missed measured ones by 0.4 eV on average, and was from 1.0 too narrow to 0.4 too wide.", "r²SCAN+U can choose the wrong magnetic order, or give one to a crystal that really has none."], "structure": {"cell": {"a": 4.83, "b": 8.475, "c": 7.956, "beta": 122.32}, "sites": [["Cu", "2a", 0, 0, 0], ["Zn", "2d", 0.5, 0, 0.5], ["S", "4e", 0.1894, 0.1822, 0.7275], ["O", "4e", 0.1226, 0.6357, 0.9492], ["O", "4e", 0.1855, 0.1392, 0.2407], ["O", "4e", 0.2373, 0.1223, 0.915], ["O", "4e", 0.4684, 0.1319, 0.7144]], "relaxed_in": "r²SCAN+U (U = 3 eV on Cu)", "starting_structure": "a guess, made by putting other elements into another crystal's structure, and relaxing or resizing it with learned potentials"}, "ground_state": {"method": "r²SCAN+U", "program": "dft", "energy_above_hull_meV_per_atom": 0, "magnetic_order": "antiferromagnetic"}, "notes_on_the_results": {"notes": ["The anisotropy is not settled, since second variation couldn't be solved, and self-consistent runs alone aren't made for an order of so low a symmetry. The finest k-mesh has 45 points, with a smearing of 0.05 eV."]}, "run_times": {"this_calculation": ["r²SCAN single point with force-theorem magnetic anisotropy, stopped by an error (24 atoms, 45 k-points, spin-polarised): 49 s on 16 vCPUs (AMD EPYC).", "r²SCAN single point (24 atoms, 45 k-points, spin-polarised): 23 s on 16 vCPUs (AMD EPYC).", "pymatgen, Ewald sums of magnetic dipoles: 1 s on 4 vCPUs (AMD EPYC).", "Together these used 19 vCPU-minutes."]}}